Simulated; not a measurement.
{"material": "amorphous Hf₆₈Al₁₇Si₁₅ oxynitride with 50% N", "nominal_atomic_percent": {"Al": 6.71, "Hf": 26.86, "N": 30.25, "O": 30.25, "Si": 5.92}, "how_its_cells_were_made": "The learned potential PET-MAD-S 1.6 cooled 6 melts of about 102 atoms (starting temperature 4300 to 4500 K) at 94 to 98 K/ps, with its pressure corrected to DFT's, to 45% of their starting temperature, and then to 300 K in a few ps. VASP, in r²SCAN+rVV10 without spin, then relaxed each glass's atoms and volume at 0 K. Springs kept the hot anions from pairing. So fast a quench leaves more disorder than a real glass has, and the composition may really crystallise or unmix.", "cell": "Number 4 of 6. One cell's values scatter about the glass's.", "atoms_in_the_cell": {"Al": 7, "Hf": 27, "N": 31, "O": 30, "Si": 6}, "structure": {"method": "A learned potential's quench, last relaxed in r²SCAN+rVV10 by our DFT code.", "cubic_cell_side_angstrom": 10.795, "positions_angstrom": {"Al": [[9.83, 7.56, 4.76], [7.93, 0.76, 3.71], [7.85, 0.29, 6.56], [6.35, 9.16, 1.9], [7.0, 9.64, 9.9], [8.02, 8.44, 7.04], [5.99, 6.0, 7.8]], "Hf": [[8.42, 5.85, 1.96], [6.27, 2.73, 5.76], [9.75, 0.45, 9.28], [2.72, 7.41, 1.28], [1.83, 1.84, 9.39], [2.94, 10.79, 6.93], [0.18, 1.48, 2.11], [8.0, 1.15, 0.85], [9.94, 3.5, 9.66], [5.57, 6.91, 0.41], [2.32, 4.41, 0.51], [5.83, 3.77, 2.47], [7.09, 5.64, 5.09], [3.98, 5.52, 5.6], [0.16, 8.71, 7.84], [9.24, 3.28, 4.2], [7.04, 4.19, 10.36], [9.19, 9.03, 1.58], [5.29, 8.66, 6.63], [0.84, 3.8, 7.06], [1.0, 9.7, 3.98], [4.27, 10.45, 9.92], [2.73, 6.12, 8.71], [10.73, 0.89, 6.21], [3.99, 3.16, 7.77], [0.96, 5.18, 3.69], [2.31, 2.48, 4.61]], "N": [[8.78, 1.3, 5.3], [4.52, 7.37, 2.19], [2.59, 4.87, 6.99], [6.44, 5.22, 1.25], [1.78, 2.82, 2.41], [3.62, 1.2, 8.58], [5.5, 4.53, 6.8], [3.62, 6.22, 10.68], [7.66, 10.41, 2.31], [1.08, 9.89, 6.19], [4.29, 10.46, 5.51], [2.76, 3.81, 9.3], [7.52, 7.71, 1.66], [4.44, 7.53, 5.06], [9.05, 1.87, 2.68], [6.17, 0.54, 9.96], [10.75, 2.08, 8.26], [8.65, 10.05, 10.61], [6.93, 7.0, 6.59], [6.6, 1.46, 7.27], [8.12, 2.41, 9.54], [2.67, 0.88, 0.48], [9.0, 5.15, 10.7], [5.6, 9.02, 0.17], [6.19, 1.48, 4.01], [0.88, 10.48, 9.52], [9.31, 10.34, 7.5], [0.79, 0.91, 4.14], [0.33, 3.62, 5.09], [0.49, 10.17, 1.68], [1.89, 1.88, 6.63]], "O": [[5.14, 9.68, 3.21], [4.07, 3.19, 1.38], [3.67, 1.15, 3.19], [7.11, 9.6, 5.92], [9.94, 1.55, 0.28], [8.56, 6.57, 4.09], [7.67, 4.29, 3.25], [10.11, 7.16, 1.13], [6.75, 2.69, 1.06], [2.67, 9.11, 0.15], [9.63, 7.86, 6.47], [2.63, 8.72, 3.23], [0.99, 5.91, 10.29], [5.63, 3.15, 9.18], [0.63, 6.91, 4.52], [9.92, 9.0, 3.73], [4.19, 2.61, 5.64], [9.96, 7.58, 9.28], [4.42, 6.85, 7.71], [4.08, 9.49, 8.11], [7.98, 3.98, 5.73], [6.9, 8.86, 8.36], [1.74, 7.65, 8.06], [10.08, 4.67, 2.79], [6.39, 5.91, 9.48], [0.82, 3.19, 10.76], [1.86, 5.77, 2.0], [10.36, 4.76, 8.2], [2.81, 4.51, 4.28], [5.43, 4.83, 4.2]], "Si": [[6.6, 1.81, 8.92], [1.52, 10.28, 0.32], [3.09, 1.92, 1.81], [4.18, 8.26, 3.57], [10.21, 6.44, 10.41], [4.9, 0.36, 4.08]]}}, "density": {"method": "The volume that VASP's r²SCAN+rVV10 gave after the learned potential's quench.", "known_error": "It was 4% from the measured density (root mean square) in 45 oxide glasses and dense films.", "g_per_cm3": 8.04}, "thermal_conductivity": {"method": "Calculated by the harmonic theory of Allen and Feldman, in r²SCAN+rVV10 without spin, by our plane-wave PAW DFT code. That relaxed the cell's atoms again at its volume, to 0.003 eV/Å, and found its force constants by perturbation theory, at 500 eV and Γ. They were interpolated to 4×4×4 wavevectors, with the long-ranged forces of the Born charges. A mode's diffusivity sums its couplings to the others by the heat flux, and we gave that sum's delta function a Gaussian's standard deviation of 1.3 meV, which is four spacings of the lower half of the modes. The modes have Bose–Einstein statistics, and the structure is frozen at every temperature. Anharmonicity, the long free paths of sound waves, any electrons' heat and a film's interfaces are left out.", "known_error": "It usually reads low, and it failed its check on films. For about 55 bulk oxide glasses at room temperature, it gave a median 0.8 of the measured value, and 0.65 to 1.1 for eight in ten. About a quarter of those were measured as diffusivities, which we multiplied by our own heat capacities. For 19 oxide and nitride films the median was 0.8 too, but that range was 0.5 to 1.6, and it predicted the changes between one laboratory's films no better than assuming none. In–Zn and In–Ga–Zn oxides read 0.45 to 0.75, and no oxide of Hf or Zr could be checked. Other temperatures are nearly unchecked, and the cold values can be much lower still, as Si₃N₄'s was at 100 K.", "at_300_k_w_per_m_k": 0.73, "along_x_y_and_z_at_300_k_w_per_m_k": [0.728, 0.72, 0.743], "by_temperature_w_per_m_k": {"100 K": 0.337, "150 K": 0.472, "200 K": 0.581, "250 K": 0.666, "300 K": 0.73, "400 K": 0.815, "500 K": 0.864, "600 K": 0.895}}, "dielectric_response": {"method": "Perturbation theory in r²SCAN+rVV10 by our DFT code, on a shifted 2×2×2 mesh, with the ions' part from the harmonic modes at Γ. One soft mode can dominate that part in a cell.", "known_error": "These weren't themselves checked against measurements. In 356 oxide cells both constants were a median 2% above those of a method in VASP, whose static constant erred by about 25% against measured oxides. That one was 1.6 to 1.8 times too high for five of nine films with much La or Zr, and only 0.4 to 0.6 of the four highest measured constants, those of Nb₂O₅, SrTa₂O₆, LaLuO₃ and a bismuth borate.", "electronic_dielectric_constant": 5.19, "static_dielectric_constant": 19.3, "mean_born_charges_e": {"Al": 2.85, "Hf": 4.7, "N": -3.02, "O": -2.49, "Si": 3.56}}, "run_times": ["r²SCAN+rVV10 relaxation, perturbation theory with a field and Allen–Feldman sums in our DFT code (101 atoms): 831 s on 16 vCPUs (AMD EPYC)."]}